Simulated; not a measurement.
{"property": "formation energy and charge levels of a defect in a 2D semiconductor or insulator", "host": "monolayer PtS₂ (1T)", "formula": "PtS2", "defect": "an adatom of W", "symbol": "W_ad", "series": ["Adatoms on monolayer PtS₂, with what is put in changing", "Monolayers with W as an adatom, with the host changing"], "method": "Plane-wave PAW DFT in our DFT code, on a free-standing monolayer that repeats only in its plane, with no symmetry and no vibrations. r²SCAN+rVV10 made 129 rough relaxations in a cell of 36 sites at one k-point, from different sites, remade bonds, random moves and net spins, and from the lowest neutral shapes among 120 relaxations in a learned potential. The search had no starts from the learned potential PET-MAD. In 3,051 other cases its starts gave a neutral form over 0.1 eV (4% of a typical gap) below the other first starts' in 1.0%, and such a form of another defect in 2.4%. That test covered only neutral states. r²SCAN+rVV10 relaxed the lowest few at each charge in the main cell of 75 sites at Γ, and HSE06, which has no dispersion here, relaxed the lowest few of those, and each charge's shape at the next. r²SCAN+rVV10 also tried HSE06's lowest. rev-vdW-DF2 relaxed only r²SCAN+rVV10's lowest, or failing that HSE06's. Each of these three functionals has its own lattice, which is held. Forces were brought under 0.025 eV/Å. The charges from −2 to +2 were tried. The screened hybrid is a single point on HSE06's structure. It is r²SCAN with a share of exact exchange that follows the sheet's calculated screening, from 7% at short range to 100% at long range. Spin–orbit coupling is only in the values that name it, which are single points with any moment along the normal. Each listed charge's lowest state in the main cell was tested by our DFT code's search for lower electronic states. A charged cell is corrected to a lone defect by our own form of the dielectric-slab correction (after Komsa and others, Phys. Rev. X 4, 031044), with r²SCAN+rVV10's static polarisabilities and the far atoms' potentials. The large cell has 192 sites.", "lab_check_and_known_error": "This kind missed its lab check for levels, sites and ionisation energies, and passed it for the type of doping. The levels were measured by tunnelling in Mo and W dichalcogenides on substrates, while these sheets are free, and are themselves uncertain by 0.1 to 0.35 eV. With spin–orbit shifts added, HSE06's one-electron levels missed 21 measured depths by 0.30 eV on average (14% of the gap, against a mark of 10%), mostly by being shallower, and ordered 87% of clearly different pairs rightly. Its charge transition levels missed 12 by 0.29 eV (15%), the screened hybrid's by 0.27 (14%), and both ordered only 55% rightly. HSE06 had the measured type of doping in 24 of 26 cases, and the site, shape or spin in 10 of 14, some of them measured on thicker crystals, and two hosts' ionisation energies missed by 3% on average. Before doubtful measurements were set aside those were 25 of 29, 10 of 15 and, for three hosts, 6%. No formation energy was checked against a measurement. In r²SCAN+rVV10, and mostly in Mo and W dichalcogenides, a cell about twice as large moved formation energies and levels by 0.02 eV on average (under 1% of the mean energy or gap), though a shallow carrier's can move by 0.2. In that functional VASP repeated 49 formation energies to 0.02 eV on average (0.7% of their mean size), and 99 levels to under 0.01 eV (0.3% of the gap). In 59 cases from across this kind, a search with three times the starts found an HSE06 state that was over 0.1 eV lower (4% of a typical gap) at 10 of 195 charges, by up to 0.85 eV, though at none in a Mo or W dichalcogenide.", "definitions": "A defect counts as named while its guests stay near their sites and no other atom leaves its own by most of a bond. Other defects of the same atoms, such as swaps, weren't searched in full. Charge transition levels are thermodynamic, between the lowest shapes and spins found at each charge, and include the weakly screened energy of charging a sheet in vacuum. Of the band gaps, only the screened hybrid's and G₀W₀'s have that energy too, so a level just beyond another method's edge (a negative depth) can be inside a free sheet's gap. The screened hybrid's depths can be a few tenths of an eV too large, as its gap is mostly wider than G₀W₀'s and lacks spin–orbit coupling. A substrate or a dielectric would narrow the gap, and make donors and acceptors shallower. A carrier spreads over the cell if its mean weight on the outer half of the atoms is over 60% of that on all. A charge that is only such a carrier isn't counted, and a method that doesn't hold a charge has no value for its levels. A defect that is positive at mid-gap acts as a donor, and one that is negative as an acceptor, while a neutral one may still be a deep trap. There two charges are given where a level lies within 0.1 eV, and a neutral defect's spread carrier counts as given up. The screening length is 2π times the in-plane polarisability. One-electron levels are Kohn–Sham eigenvalues above that method's valence band, aligned by the far atoms with no charge correction. They're among the ten bands on either side of the last filled one, less those that spread over the cell. Without spin or spin–orbit coupling each holds two electrons. HSE06's solid reservoirs have r²SCAN+rVV10's cells, which are scaled to its own minimum unless they hold layers, chains or molecules. In a limit that is rich in one of the host's elements, the monolayer sets the other's, and no further compound is considered. A method in which the monolayer is unstable against its elements has no such limits. Heights count from the bent sheet, and nearest atoms are in Å from the defect's middle, with z along the normal. Moments are Hirshfeld's. A small v is a vacancy.", "notes": ["HSE06 suits metals poorly, so its formation energies that rest on metallic Pt are less sure, though the levels don't rest on that. In HSE06, r²SCAN+rVV10 and rev-vdW-DF2 that metal has a cohesion of about 4.9, 6.1 and 5.9 eV an atom.", "In HSE06 and r²SCAN+rVV10 neutral W_ad is metastable, since the same atoms are lower as another defect, which is described at the end. No barrier between them was calculated, and no other neutral value is of that form.", "W_ad(+2) is counted, in r²SCAN+rVV10 and the runs that start from it, with a net spin of 4 μB.", "W_ad(+2) has another spin within 0.05 eV in HSE06, so its spin is undecided.", "W_ad(+2) has opposed moments in HSE06, which favours them, so it may be a broken-symmetry stand-in for the true spin state. Its largest moment is 1.3 μB there, and 1.3 in r²SCAN+rVV10.", "W_ad(+1) has another spin within 0.05 eV in HSE06, so its spin is undecided.", "W_ad(-1) has another spin within 0.05 eV in HSE06, so its spin is undecided."], "host_values": {"lattice_constants_Å": {"HSE06": [3.525], "r²SCAN+rVV10": [3.524], "rev-vdW-DF2": [3.551]}, "bonds_in_HSE06_Å": {"Pt–S": [2.38]}, "band_gap_eV": {"HSE06": 2.69, "screened hybrid": 3.16, "r²SCAN+rVV10": 2.06, "rev-vdW-DF2": 1.76, "r²SCAN+rVV10 with spin–orbit coupling": 2.02, "G₀W₀ from r²SCAN, on HSE06's structure": 3.03}, "valence_band_from_the_vacuum_eV": {"HSE06": -7.02, "screened hybrid": -7.26, "r²SCAN+rVV10": -6.68, "rev-vdW-DF2": -6.56, "r²SCAN+rVV10 with spin–orbit coupling": -6.6}, "static_screening_length_in_r²SCAN+rVV10_Å": 37.1, "carriers_trapped_by_the_perfect_sheet": {"about": "In the same cells and methods, the sheet with no defect was searched for a pair of holes or of electrons that traps itself, from joined atoms and broken bonds, and in HSE06 for a single carrier, from a few distortions. A positive depth means that they are lower trapped than in the band, and a negative one that the state is metastable. No barrier to trapping was calculated, and none of this was checked against a measurement.", "states": [{"carriers": "an electron", "structure_in_HSE06": "No bond is made or broken. The largest moment is 0.37 μB, on Pt.", "transition": "(0/-1)", "below_the_conduction_band_eV": {"HSE06": -0.29, "screened hybrid": 0.0}}, {"carriers": "a hole", "structure_in_HSE06": "No bond is made or broken. The largest moment is 0.27 μB, on S.", "transition": "(+1/0)", "above_the_valence_band_eV": {"HSE06": -0.38}}]}, "formation_energy_eV_per_formula_unit": {"HSE06": -1.43, "r²SCAN+rVV10": -1.1, "rev-vdW-DF2": -0.99}}, "formation_energy_when_neutral_eV": {"caution": "Some of these results are doubtful; see the notes after them.", "from bcc W": {"HSE06": 4.39, "r²SCAN+rVV10": 4.4, "rev-vdW-DF2": 4.18, "r²SCAN+rVV10 in the large cell": 4.44}, "notes_on_the_results": {"caution": ["At the charge 0 the same atoms were 2.2 eV lower as another defect, in HSE06, which isn't counted."]}}, "energy_released_as_the_free_neutral_atom_joins_the_sheet_eV": {"HSE06": 3.27, "r²SCAN+rVV10": 3.95, "rev-vdW-DF2": 4.55, "r²SCAN+rVV10 in the large cell": 3.92}, "charge_with_the_Fermi_level_at_mid_gap": {"HSE06": "0", "screened hybrid": "0", "r²SCAN+rVV10": "0", "rev-vdW-DF2": "0"}, "charges_stable_within_the_gap": {"HSE06": [1, 0, -1], "screened hybrid": [2, 1, 0, -1]}, "charge_transition_levels": [{"transition": "(+2/+1)", "caution": "Some of these results are doubtful; see the notes after them.", "from_the_vacuum_eV": {"HSE06": -7.05, "screened hybrid": -7.03, "r²SCAN+rVV10": -7.01, "rev-vdW-DF2": -7.06, "r²SCAN+rVV10 with spin–orbit coupling": -7.02, "r²SCAN+rVV10 in the large cell": -7.03}, "above_the_valence_band_eV": {"HSE06": -0.03, "screened hybrid": 0.23, "r²SCAN+rVV10": -0.33, "rev-vdW-DF2": -0.5, "r²SCAN+rVV10 with spin–orbit coupling": -0.42, "r²SCAN+rVV10 in the large cell": -0.35}, "below_the_conduction_band_eV": {"HSE06": 2.72, "screened hybrid": 2.93, "r²SCAN+rVV10": 2.39, "rev-vdW-DF2": 2.26, "r²SCAN+rVV10 with spin–orbit coupling": 2.44, "r²SCAN+rVV10 in the large cell": 2.41}, "notes_on_the_results": {"caution": ["At the charge +2, r²SCAN+rVV10 has another shape or spin than HSE06, and rev-vdW-DF2 starts from that. At the charge +2 the same atoms were 0.6 eV lower as another defect, in r²SCAN+rVV10, which isn't counted. At the charge +1 the same atoms were 2.4 eV lower as another defect, in r²SCAN+rVV10's rough search, which isn't counted."]}}, {"transition": "(+1/0)", "caution": "Some of these results are doubtful; see the notes after them.", "from_the_vacuum_eV": {"HSE06": -5.94, "screened hybrid": -5.93, "r²SCAN+rVV10": -5.92, "rev-vdW-DF2": -6.02, "r²SCAN+rVV10 with spin–orbit coupling": -5.94, "r²SCAN+rVV10 in the large cell": -5.91}, "above_the_valence_band_eV": {"HSE06": 1.08, "screened hybrid": 1.34, "r²SCAN+rVV10": 0.76, "rev-vdW-DF2": 0.55, "r²SCAN+rVV10 with spin–orbit coupling": 0.66, "r²SCAN+rVV10 in the large cell": 0.77}, "below_the_conduction_band_eV": {"HSE06": 1.61, "screened hybrid": 1.82, "r²SCAN+rVV10": 1.31, "rev-vdW-DF2": 1.21, "r²SCAN+rVV10 with spin–orbit coupling": 1.36, "r²SCAN+rVV10 in the large cell": 1.29}, "notes_on_the_results": {"caution": ["At the charge +1 the same atoms were 2.4 eV lower as another defect, in r²SCAN+rVV10's rough search, which isn't counted. At the charge 0 the same atoms were 2.2 eV lower as another defect, in HSE06, which isn't counted."]}}, {"transition": "(0/-1)", "caution": "Some of these results are doubtful; see the notes after them.", "from_the_vacuum_eV": {"HSE06": -4.9, "screened hybrid": -4.92, "r²SCAN+rVV10": -4.86, "rev-vdW-DF2": -4.85, "r²SCAN+rVV10 with spin–orbit coupling": -4.83, "r²SCAN+rVV10 in the large cell": -4.85}, "above_the_valence_band_eV": {"HSE06": 2.12, "screened hybrid": 2.34, "r²SCAN+rVV10": 1.82, "rev-vdW-DF2": 1.71, "r²SCAN+rVV10 with spin–orbit coupling": 1.77, "r²SCAN+rVV10 in the large cell": 1.83}, "below_the_conduction_band_eV": {"HSE06": 0.57, "screened hybrid": 0.82, "r²SCAN+rVV10": 0.25, "rev-vdW-DF2": 0.05, "r²SCAN+rVV10 with spin–orbit coupling": 0.25, "r²SCAN+rVV10 in the large cell": 0.23}, "notes_on_the_results": {"caution": ["At the charge 0 the same atoms were 2.2 eV lower as another defect, in HSE06, which isn't counted. At the charge -1 the same atoms were 2.0 eV lower as another defect, in r²SCAN+rVV10's rough search, which isn't counted."]}}, {"transition": "(-1/-2)", "caution": "Some of these results are doubtful; see the notes after them.", "from_the_vacuum_eV": {"HSE06": -4.1, "screened hybrid": -4.09, "r²SCAN+rVV10": -4.07, "rev-vdW-DF2": -4.17, "r²SCAN+rVV10 with spin–orbit coupling": -4.05, "r²SCAN+rVV10 in the large cell": -4.1}, "above_the_valence_band_eV": {"HSE06": 2.92, "screened hybrid": 3.17, "r²SCAN+rVV10": 2.61, "rev-vdW-DF2": 2.39, "r²SCAN+rVV10 with spin–orbit coupling": 2.55, "r²SCAN+rVV10 in the large cell": 2.58}, "below_the_conduction_band_eV": {"HSE06": -0.23, "screened hybrid": -0.01, "r²SCAN+rVV10": -0.55, "rev-vdW-DF2": -0.63, "r²SCAN+rVV10 with spin–orbit coupling": -0.53, "r²SCAN+rVV10 in the large cell": -0.51}, "notes_on_the_results": {"caution": ["In HSE06 and the screened hybrid the perfect sheet's own level for trapped electrons is deeper than this one or within 0.2 eV of it, so in this step the defect holds them little better, if at all. At the charge -1 the same atoms were 2.0 eV lower as another defect, in r²SCAN+rVV10's rough search, which isn't counted. At the charge -2 the same atoms were 1.1 eV lower as another defect, in r²SCAN+rVV10's rough search, which isn't counted."]}}], "agreement_of_the_methods": "HSE06, r²SCAN+rVV10 and rev-vdW-DF2 agree on the sign of the formation energy from the elements, and span 0.22 eV, or 5% of the largest. HSE06, screened hybrid, r²SCAN+rVV10 and rev-vdW-DF2 agree on its charge at mid-gap. From the vacuum, the 4 functionals' (+2/+1) levels span 0.05 eV, or 2% of HSE06's gap. From the vacuum, the 4 functionals' (+1/0) levels span 0.10 eV, or 4% of HSE06's gap. From the vacuum, the 4 functionals' (0/-1) levels span 0.07 eV, or 3% of HSE06's gap. From the vacuum, the 4 functionals' (-1/-2) levels span 0.10 eV, or 4% of HSE06's gap.", "states": [{"charge": 2, "method": "HSE06", "net_spin_μB": 2, "structure": "One W lies 0.27 Å beyond the sheet's outer plane of atoms, in line with a site of S on the sheet's far side along the normal, with 4 S at 2.29, 2.31 (×2) and 2.37 Å and 3 Pt at 2.64, 2.72 and 2.77 Å. Of the host's atoms, these have drawn apart: Pt–S from 2.38 to 3.18 Å and Pt–S from 2.38 to 3.40 Å. The sheet bends by 0.3 Å across the cell.", "largest_moments_μB": ["W 1.32", "Pt 0.37", "S 0.36", "S -0.33", "Pt -0.21", "Pt 0.08", "S 0.06"], "Bader_charges_e": ["W +1.56"], "one_electron_levels_in_the_gap_eV": {"HSE06": ["0.23: up, filled, 44% on S, 36% on W, 20% on Pt", "0.31: up, filled, 50% on S, 27% on Pt, 24% on W", "0.55: up, filled, 57% on S, 27% on Pt, 17% on W", "1.45: up, empty, 56% on S, 34% on Pt, 10% on W", "1.85: up, empty, 55% on S, 36% on Pt, 10% on W", "2.12: up, empty, 52% on S, 32% on Pt, 16% on W", "2.30: up, empty, 60% on S, 36% on Pt", "0.31: down, filled, 62% on S, 34% on Pt", "1.73: down, empty, 57% on S, 36% on Pt, 7% on W", "1.87: down, empty, 53% on S, 38% on Pt, 9% on W", "2.04: down, empty, 44% on S, 30% on Pt, 26% on W", "2.16: down, empty, 43% on S, 32% on Pt, 25% on W", "2.36: down, empty, 55% on S, 37% on Pt, 8% on W", "2.48: down, empty, 58% on S, 37% on Pt, 5% on W"], "r²SCAN+rVV10 with spin–orbit coupling": ["0.16: filled", "0.30: filled", "0.34: filled", "0.50: filled", "0.88: empty", "1.05: empty", "1.10: empty", "1.21: empty", "1.31: empty", "1.41: empty", "1.53: empty", "1.61: empty", "1.67: empty", "1.75: empty", "1.88: empty"]}, "charge_correction_eV": 3.34, "nearest_atoms": ["W 0.00 0.00 1.74", "S -2.18 0.68 1.91", "S 0.63 -2.21 1.89", "S 2.05 1.09 1.72", "S 0.13 -0.07 -0.63", "Pt -1.89 -1.12 0.28", "Pt 0.31 2.17 0.13", "Pt 2.12 -1.07 0.33"], "next_states_found": [{"higher_by_eV": {"HSE06": 0.01}, "net_spin_μB": 4, "structure": "One W lies 0.24 Å beyond the sheet's outer plane of atoms, in line with a site of S on the sheet's far side along the normal, with 4 S at 2.30 (×2), 2.33 and 2.36 Å and 3 Pt at 2.64, 2.70 and 2.75 Å. Of the host's atoms, these have drawn apart: Pt–S from 2.38 to 3.22 Å and Pt–S from 2.38 to 3.33 Å. The sheet bends by 0.3 Å across the cell."}, {"higher_by_eV": {"HSE06": 0.1}, "net_spin_μB": 2, "structure": "One W lies 0.22 Å beyond the sheet's outer plane of atoms, in line with a site of S on the sheet's far side along the normal, with 4 S at 2.23, 2.30, 2.35 and 2.38 Å and 3 Pt at 2.61, 2.74 and 2.77 Å. Of the host's atoms, these have drawn apart: Pt–S from 2.38 to 3.18 Å and Pt–S from 2.38 to 3.50 Å. The sheet bends by 0.3 Å across the cell."}]}, {"charge": 1, "method": "HSE06", "net_spin_μB": 3, "structure": "One W lies 0.20 Å beyond the sheet's outer plane of atoms, in line with a site of S on the sheet's far side along the normal, with 4 S at 2.29, 2.33 and 2.35 (×2) Å and 3 Pt at 2.62, 2.64 and 2.79 Å. Of the host's atoms, these have drawn apart: Pt–S from 2.38 to 3.14 Å and Pt–S from 2.38 to 3.49 Å. The sheet bends by 0.2 Å across the cell.", "largest_moments_μB": ["W 1.39", "Pt 0.41", "S 0.35", "Pt 0.10", "S 0.10", "S 0.07", "Pt 0.07"], "Bader_charges_e": ["W +1.54"], "one_electron_levels_in_the_gap_eV": {"HSE06": ["0.37: up, filled, 42% on S, 36% on W, 22% on Pt", "0.46: up, filled, 47% on S, 29% on Pt, 25% on W", "0.62: up, filled, 58% on S, 29% on Pt, 13% on W", "0.85: up, filled, 57% on S, 27% on Pt, 15% on W", "2.02: up, empty, 52% on S, 34% on Pt, 14% on W", "2.24: up, empty, 53% on S, 35% on Pt, 12% on W", "2.46: up, empty, 60% on S, 36% on Pt", "0.74: down, filled, 62% on S, 32% on Pt, 5% on W", "1.86: down, empty, 56% on S, 36% on Pt, 7% on W", "2.08: down, empty, 51% on S, 38% on Pt, 11% on W", "2.21: down, empty, 46% on S, 33% on Pt, 21% on W", "2.39: down, empty, 48% on S, 33% on Pt, 19% on W", "2.53: down, empty, 51% on S, 38% on Pt, 11% on W", "2.63: down, empty, 59% on S, 37% on Pt"], "r²SCAN+rVV10 with spin–orbit coupling": ["0.37: filled", "0.48: filled", "0.58: filled", "0.62: filled", "0.73: filled", "1.19: empty", "1.33: empty", "1.39: empty", "1.46: empty", "1.55: empty", "1.67: empty", "1.74: empty", "1.80: empty", "1.88: empty"]}, "charge_correction_eV": 0.87, "nearest_atoms": ["W 0.00 0.00 1.64", "S -2.21 0.56 1.84", "S 2.15 0.91 1.64", "S 0.62 -2.26 1.85", "S 0.16 -0.17 -0.71", "Pt 0.41 2.06 0.06", "Pt -1.87 -1.23 0.24", "Pt 2.13 -1.17 0.28"], "next_states_found": [{"higher_by_eV": {"HSE06": 0.02}, "net_spin_μB": 1, "structure": "One W lies 0.20 Å beyond the sheet's outer plane of atoms, in line with a site of S on the sheet's far side along the normal, with 4 S at 2.29, 2.33 and 2.36 (×2) Å and 3 Pt at 2.62 (×2) and 2.79 Å. Of the host's atoms, these have drawn apart: Pt–S from 2.38 to 3.18 Å and Pt–S from 2.38 to 3.49 Å. The sheet bends by 0.2 Å across the cell. Its moments are opposed (a broken-symmetry state), so this isn't a true gap between multiplets."}, {"higher_by_eV": {"HSE06": 0.11}, "net_spin_μB": 5, "structure": "One W lies 0.18 Å beyond the sheet's outer plane of atoms, in line with a site of S on the sheet's far side along the normal, with 4 S at 2.32 (×3) and 2.34 Å and 3 Pt at 2.69 Å. Of the host's atoms, these have drawn apart: Pt–S from 2.38 to 3.17 Å (×3). The sheet bends by 0.2 Å across the cell."}]}, {"charge": 0, "method": "HSE06", "net_spin_μB": 2, "structure": "One W lies 0.18 Å beyond the sheet's outer plane of atoms, in line with a site of S on the sheet's far side along the normal, with 4 S at 2.31, 2.35 (×2) and 2.38 Å and 3 Pt at 2.57, 2.64 and 2.79 Å. Of the host's atoms, these have drawn apart: Pt–S from 2.38 to 3.35 Å and Pt–S from 2.38 to 3.42 Å. The sheet bends by 0.2 Å across the cell.", "largest_moments_μB": ["W 1.40", "Pt 0.09", "Pt 0.08", "Pt 0.05"], "Bader_charges_e": ["W +1.52"], "one_electron_levels_in_the_gap_eV": {"HSE06": ["0.11: up, filled, 72% on S, 25% on Pt", "0.52: up, filled, 40% on S, 39% on W, 21% on Pt", "0.72: up, filled, 42% on S, 33% on W, 25% on Pt", "0.93: up, filled, 59% on S, 29% on Pt, 13% on W", "1.09: up, filled, 58% on S, 32% on Pt, 10% on W", "2.08: up, empty, 52% on S, 36% on Pt, 12% on W", "2.31: up, empty, 52% on S, 34% on Pt, 15% on W", "2.57: up, empty, 59% on S, 36% on Pt, 5% on W", "0.04: down, filled, 67% on S, 33% on Pt", "0.15: down, filled, 74% on S, 26% on Pt", "0.85: down, filled, 63% on S, 33% on Pt", "1.04: down, filled, 62% on S, 34% on Pt", "2.11: down, empty, 52% on S, 38% on Pt, 10% on W", "2.38: down, empty, 49% on S, 33% on Pt, 18% on W", "2.48: down, empty, 53% on S, 34% on Pt, 13% on W", "2.60: down, empty, 47% on S, 36% on Pt, 16% on W"], "r²SCAN+rVV10 with spin–orbit coupling": ["0.11 (×2): filled", "0.53: filled", "0.67: filled", "0.75: filled", "0.82: filled", "0.91: filled", "0.98: filled", "1.40: empty", "1.44: empty", "1.58: empty", "1.66: empty", "1.77: empty", "1.84: empty", "1.90: empty", "1.97: empty"]}, "nearest_atoms": ["W 0.00 0.00 1.59", "S -2.19 0.69 1.75", "S 0.78 -2.21 1.85", "S 0.21 -0.06 -0.76", "S 2.15 1.02 1.57", "Pt -1.85 -1.03 0.13", "Pt 0.43 2.13 0.09", "Pt 2.21 -1.06 0.25"], "next_states_found": [{"higher_by_eV": {"HSE06": 0.13}, "net_spin_μB": 4, "structure": "One W lies 0.19 Å beyond the sheet's outer plane of atoms, in line with a site of S on the sheet's far side along the normal, with 4 S at 2.32, 2.34 (×2) and 2.36 Å and 3 Pt at 2.63, 2.69 and 2.73 Å. Of the host's atoms, these have drawn apart: Pt–S from 2.38 to 3.08 Å, Pt–S from 2.38 to 3.10 Å and Pt–S from 2.38 to 3.36 Å. The sheet bends by 0.2 Å across the cell."}, {"higher_by_eV": {"HSE06": 0.15}, "net_spin_μB": 2, "structure": "One W lies 0.20 Å beyond the sheet's outer plane of atoms, in line with a site of S on the sheet's far side along the normal, with 4 S at 2.33 (×2) and 2.34 (×2) Å and 3 Pt at 2.63, 2.69 and 2.76 Å. Of the host's atoms, these have drawn apart: Pt–S from 2.38 to 3.09 Å, Pt–S from 2.38 to 3.11 Å and Pt–S from 2.38 to 3.35 Å. The sheet bends by 0.2 Å across the cell. Its moments are opposed (a broken-symmetry state), so this isn't a true gap between multiplets."}]}, {"charge": -1, "method": "HSE06", "net_spin_μB": 3, "structure": "One W lies 0.19 Å beyond the sheet's outer plane of atoms, in line with a site of S on the sheet's far side along the normal, with 4 S at 2.33 (×2), 2.35 and 2.37 Å and 3 Pt at 2.62, 2.67 and 2.73 Å. Of the host's atoms, these have drawn apart: Pt–S from 2.38 to 2.99 Å, Pt–S from 2.38 to 3.30 Å and Pt–S from 2.38 to 3.32 Å.", "largest_moments_μB": ["W 1.43", "Pt 0.42", "S 0.32", "S 0.12", "Pt 0.07", "Pt 0.07", "S 0.06"], "Bader_charges_e": ["W +1.52"], "one_electron_levels_in_the_gap_eV": {"HSE06": ["0.08: up, filled, 71% on S, 26% on Pt", "0.14: up, filled, 72% on S, 26% on Pt", "0.62: up, filled, 39% on S, 33% on W, 27% on Pt", "0.81: up, filled, 39% on W, 37% on S, 24% on Pt", "0.92: up, filled, 60% on S, 30% on Pt, 10% on W", "1.14: up, filled, 63% on S, 34% on Pt", "1.22: up, filled, 60% on S, 28% on Pt, 12% on W", "2.43: up, empty, 49% on S, 28% on Pt, 23% on W", "2.58: up, empty, 56% on S, 38% on Pt, 6% on W", "0.11: down, filled, 59% on S, 40% on Pt", "0.14: down, filled, 72% on S, 28% on Pt", "0.19: down, filled, 73% on S, 27% on Pt", "1.12: down, filled, 62% on S, 34% on Pt", "1.15: down, filled, 62% on S, 35% on Pt", "2.20: down, empty, 56% on S, 41% on Pt", "2.55: down, empty, 47% on S, 33% on Pt, 19% on W", "2.67 (×2): down, empty, 51% on S, 36% on Pt, 12% on W"], "r²SCAN+rVV10 with spin–orbit coupling": ["0.10 (×2): filled", "0.18 (×2): filled", "0.66: filled", "0.79: filled", "0.88: filled", "1.02 (×2): filled", "1.05: filled", "1.12: filled", "1.53: empty", "1.67: empty", "1.82: empty", "1.87: empty", "1.95 (×2): empty", "2.00: empty"]}, "charge_correction_eV": 0.74, "nearest_atoms": ["W 0.00 0.00 1.56", "S 0.11 0.00 -0.77", "S -2.23 0.69 1.70", "S 0.69 -2.24 1.77", "S 1.85 1.49 1.63", "Pt -1.91 -1.03 0.10", "Pt 0.21 2.22 0.09", "Pt 2.08 -1.12 0.18"], "next_states_found": [{"higher_by_eV": {"HSE06": 0.02}, "net_spin_μB": 1, "structure": "One W lies 0.20 Å beyond the sheet's outer plane of atoms, in line with a site of S on the sheet's far side along the normal, with 4 S at 2.33 (×2) and 2.37 (×2) Å and 3 Pt at 2.62, 2.66 and 2.76 Å. Of the host's atoms, these have drawn apart: Pt–S from 2.38 to 3.01 Å, Pt–S from 2.38 to 3.30 Å and Pt–S from 2.38 to 3.31 Å. The sheet bends by 0.1 Å across the cell. Its moments are opposed (a broken-symmetry state), so this isn't a true gap between multiplets."}, {"higher_by_eV": {"HSE06": 0.39}, "net_spin_μB": 5, "structure": "One W lies 0.29 Å beyond the sheet's outer plane of atoms, in line with a site of S on the sheet's far side along the normal, with 4 S at 2.27, 2.31, 2.34 and 2.36 Å and 3 Pt at 2.62, 2.73 and 2.75 Å. Of the host's atoms, these have drawn apart: Pt–S from 2.38 to 3.02 Å, Pt–S from 2.38 to 3.13 Å, Pt–S from 2.38 to 3.14 Å and Pt–S from 2.38 to 3.37 Å. The sheet bends by 0.3 Å across the cell."}]}, {"charge": -2, "method": "HSE06", "net_spin_μB": 2, "structure": "One W lies 0.21 Å beyond the sheet's outer plane of atoms, in line with a site of S on the sheet's far side along the normal, with 4 S at 2.32 and 2.37 (×3) Å and 3 Pt at 2.67 Å. Of the host's atoms, these have drawn apart: Pt–S from 2.38 to 3.24 Å (×2) and Pt–S from 2.38 to 3.25 Å.", "largest_moments_μB": ["W 1.45", "Pt 0.05", "Pt 0.05", "Pt 0.05"], "Bader_charges_e": ["W +1.51"], "one_electron_levels_in_the_gap_eV": {"HSE06": ["0.19 (×2): up, filled, 70% on S, 27% on Pt", "0.22: up, filled, 63% on S, 36% on Pt", "0.87 (×2): up, filled, 41% on W, 36% on S, 23% on Pt", "1.24 (×3): up, filled, 61% on S, 33% on Pt, 6% on W", "2.53: up, empty, 49% on S, 28% on Pt, 23% on W", "0.13: down, filled, 62% on S, 37% on Pt", "0.23 (×3): down, filled, 68% on S, 31% on Pt", "1.21 (×2): down, filled, 62% on S, 35% on Pt", "1.25: down, filled, 61% on S, 38% on Pt"], "r²SCAN+rVV10 with spin–orbit coupling": ["0.14 (×3): filled", "0.17: filled", "0.28 (×2): filled", "0.81: filled", "0.88: filled", "1.11 (×2): filled", "1.13: filled", "1.18 (×3): filled", "1.77: empty", "1.95 (×2): empty"]}, "charge_correction_eV": 3.11, "nearest_atoms": ["W 0.00 0.00 1.53", "S 0.00 0.00 -0.80", "S 1.71 1.64 1.68", "S -2.27 0.66 1.68", "S 0.56 -2.30 1.68", "Pt 1.91 -1.19 0.10", "Pt 0.08 2.25 0.10", "Pt -1.98 -1.06 0.10"], "next_states_found": [{"higher_by_eV": {"HSE06": 0.43}, "net_spin_μB": 4, "structure": "One W lies 0.32 Å beyond the sheet's outer plane of atoms, in a hollow, with 4 S at 2.30 (×2), 2.33 and 2.48 Å and 3 Pt at 2.60, 2.69 and 2.80 Å. Of the host's atoms, these have drawn apart: Pt–S from 2.38 to 2.88 Å, Pt–S from 2.38 to 3.38 Å and Pt–S from 2.38 to 3.39 Å. The sheet bends by 0.3 Å across the cell."}]}], "lowest_neutral_shapes_of_the_search": [{"method": "r²SCAN+rVV10, roughly, in the small cell", "above_the_lowest_eV": 0.0, "net_spin_μB": 2, "structure": "One W lies 0.16 Å beyond the sheet's outer plane of atoms, in line with a site of S on the sheet's far side along the normal, with 4 S at 2.29, 2.33 and 2.35 (×2) Å and 3 Pt at 2.59, 2.64 and 2.78 Å. Of the host's atoms, these have drawn apart: Pt–S from 2.39 to 3.29 Å and Pt–S from 2.39 to 3.45 Å. The sheet bends by 0.2 Å across the cell."}, {"method": "r²SCAN+rVV10, roughly, in the small cell", "above_the_lowest_eV": 0.04, "net_spin_μB": 0, "structure": "One W lies 0.05 Å beyond the sheet's outer plane of atoms, in a hollow, with 4 S at 2.17, 2.30, 2.39 and 2.46 Å and 3 Pt at 2.60, 2.64 and 2.85 Å. Of the host's atoms, these have drawn together: Pt–Pt from 3.52 to 3.09 Å. Of the host's atoms, these have drawn apart: Pt–S from 2.39 to 3.18 Å, Pt–S from 2.39 to 3.41 Å and Pt–S from 2.39 to 3.52 Å. The sheet bends by 0.2 Å across the cell."}, {"method": "r²SCAN+rVV10, roughly, in the small cell", "above_the_lowest_eV": 0.14, "net_spin_μB": 2, "structure": "One W lies 0.17 Å beyond the sheet's outer plane of atoms, in line with a site of S on the sheet's far side along the normal, with 4 S at 2.30 (×2), 2.33 and 2.36 Å and 3 Pt at 2.64, 2.71 and 2.74 Å. Of the host's atoms, these have drawn apart: Pt–S from 2.39 to 3.04 Å, Pt–S from 2.39 to 3.19 Å and Pt–S from 2.39 to 3.31 Å. The sheet bends by 0.2 Å across the cell."}, {"method": "r²SCAN+rVV10, roughly, in the small cell", "above_the_lowest_eV": 0.52, "net_spin_μB": 0, "structure": "One W lies 0.94 Å beyond the sheet's outer plane of atoms, in line with a site of Pt along the normal, with 3 S at 2.21 (×2) and 2.24 Å and 1 Pt at 2.78 Å. Of the host's atoms, these have drawn apart: Pt–S from 2.39 to 3.38 Å."}], "the_same_neutral_atoms_as_another_defect": {"lower_by_eV": {"HSE06": 2.16, "r²SCAN+rVV10": 2.17}, "method": "HSE06", "net_spin_μB": 2, "structure": "One Pt lies 1.88 Å along the normal and 0.77 Å sideways from a site of Pt, with 2 S at 2.26 Å and 1 W at 2.43 Å. From it, that site's other neighbours are 4 S at 2.98, 3.44 and 4.15 (×2) Å. One W lies 0.38 Å along the normal and 0.07 Å sideways from a site of Pt, with 4 S at 2.31 (×2), 2.36 and 2.53 Å and 4 Pt at 2.43, 3.51 (×2) and 3.57 Å."}, "run_times": ["r²SCAN+rVV10 single point in our DFT code (36 atoms): 13 s on 4 vCPUs (AMD EPYC).", "r²SCAN+rVV10 rough relaxations of the search, up to eight in turn, in our DFT code, 24 runs (37 atoms): 173 to 3,041 s each on 4 vCPUs (AMD EPYC 9755).", "relaxations with a learned potential, and not DFT (37 atoms): 15 s on one shared H100.", "r²SCAN+rVV10 single point in our DFT code, 7 runs (75 to 76 atoms): 23 to 118 s each on 16 vCPUs (AMD EPYC, AMD EPYC 9755, Intel Xeon Platinum 8488C).", "r²SCAN+rVV10 relaxation in our DFT code, 22 runs (76 atoms): 141 to 543 s each on 16 vCPUs (AMD EPYC 9755, Intel Xeon 6975P-C).", "HSE06 single point in our DFT code (75 atoms): 12 s on one H200.", "HSE06 relaxation in our DFT code, 28 runs (76 atoms): 12 to 38 s each on one H100.", "r²SCAN+rVV10 search for a lower electronic state in our DFT code, 7 runs (76 atoms): 222 to 1,006 s each on 16 vCPUs (AMD EPYC 9755, Intel Xeon Platinum 8375C).", "HSE06 search for a lower electronic state in our DFT code, 6 runs (76 atoms): 20 to 24 s each on one H100.", "screened hybrid single point in our DFT code (75 atoms): 20 s on one H200.", "screened hybrid single point with a search for a lower electronic state in our DFT code, 5 runs (76 atoms): 58 to 69 s each on one H100.", "rev-vdW-DF2 single point in our DFT code (75 atoms): 12 s on 16 vCPUs (AMD EPYC).", "rev-vdW-DF2 relaxation with a search for a lower electronic state in our DFT code, 5 runs (76 atoms): 146 to 189 s each on 16 vCPUs (AMD EPYC 9755).", "r²SCAN+rVV10 spin–orbit single point in our DFT code (75 atoms): 12 s on one H200.", "r²SCAN+rVV10 spin–orbit single point with a search for a lower electronic state in our DFT code, 5 runs (76 atoms): 23 to 46 s each on one H100.", "r²SCAN+rVV10 single point in our DFT code (192 atoms): 13 s on one H200.", "r²SCAN+rVV10 relaxation in our DFT code, 5 runs (193 atoms): 25 to 41 s each on one H100."]}